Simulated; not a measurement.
{"formula": "Rb2LiAmCl6", "space_group": "Fm-3m", "property": "relaxed structure and formation energy", "method": {"name": "r²SCAN+rVV10", "program": "dft", "known_error": "On compounds of Pa to Cm in our tests, with or without rVV10, it missed over 50 measured formation enthalpies by 0.07 to 0.08 eV per atom and 147 volumes by 2.2% on average."}, "notes": ["DFT took every step of the relaxation. No distortion of lower symmetry was looked for, except any that an order of spins or orbitals brings, so the crystal may be unstable against one.", "In our tests the cohesive energies of Th to Cm missed by up to 1 eV per atom.", "The density takes Am's mass number as 243.", "A partly filled 5f shell has several states in r²SCAN, and a calculation can end in one that is up to 0.1 eV per atom above the lowest, with another gap and another ranking of the magnetic orders. In our tests against measurement, r²SCAN bound trivalent americium too weakly, by about 0.8 eV for each Am atom, and tetravalent by 0.4. So it can make americium divalent where it really isn't.", "The moments on americium are the spins alone, without the orbital moment. In trivalent americium, the usual kind, the orbital moment cancels the spin, so americium may really have no moment.", "Americium has no stable isotope, so this crystal is radioactive.", "r²SCAN+rVV10 can choose the wrong magnetic order, or give one to a crystal that really has none."], "caution": "Some of these results are doubtful; see the notes after them.", "values": {"formation_energy_eV_per_atom": -2.321, "cohesive_energy_eV_per_atom": 3.7, "band_gap_eV": 0.55, "gap_is_direct": false, "least_direct_gap_eV": 0.61, "density_g_per_cm3": 3.77, "volume_Å3_per_atom": 27.92, "magnetic_order": "ferromagnetic", "kind_of_order_is_decided_in_this_method": false, "net_moment_μB_per_formula_unit": 6.0, "dimensions_of_bonding": 3, "is_polar": false, "nearest_neighbours_Å": {"Li–Cl": 2.51, "Am–Cl": 2.68, "Rb–Cl": 3.67}, "neighbours": {"Rb": "12 Cl at 3.67 Å [RbCl₁₂ cuboctahedron]", "Li": "6 Cl at 2.51 Å [LiCl₆ octahedron]", "Am": "6 Cl at 2.68 Å [AmCl₆ octahedron]", "Cl": "1 Li at 2.51 Å, 1 Am at 2.68 Å and 4 Rb at 3.67 Å"}}, "structure": {"cell": {"a": 10.375}, "sites": [["Rb", "8c", 0.25, 0.25, 0.25], ["Li", "4a", 0, 0, 0], ["Am", "4b", 0.5, 0.5, 0.5], ["Cl", "24e", 0.242, 0, 0]], "relaxed_in": "r²SCAN+rVV10", "before_relaxation": {"source": "a guess, made by putting other elements into another crystal's structure, with its cell estimated from like compounds, by learned potentials and a fit to DFT's volumes", "space_group": "Fm-3m", "cell": {"a": 10.421}, "sites": [["Rb", "8c", 0.25, 0.25, 0.25], ["Li", "4a", 0, 0, 0], ["Am", "4b", 0.5, 0.5, 0.5], ["Cl", "24e", 0.2431, 0, 0]]}}, "notes_on_the_results": {"notes": ["Through its 6 Cl, Li shares corners with 6 Am. Through its 6 Cl, Am shares corners with 6 Li. That count leaves out Rb.", "The formation energy is relative to bcc Rb, bcc Li, double hcp Am (antiferromagnetic in r²SCAN+rVV10, unlike the real metal) and Cl₂ molecules.", "No energy above the hull was calculated in this method.", "The magnetic order is undecided, since the lowest states are too close to rank with confidence. The spins lie 7.3 Å or more apart and hardly couple, so they would be paramagnetic at all but the lowest temperatures.", "The gap depends on the order: in r²SCAN+rVV10 and on the same k-points, another state, with opposed spins and no net moment, has a gap that is 0.05 eV wider.", "An order of the f orbitals strains the crystal by up to 1.1% and shifts atoms by up to 0.03 Å, which is averaged out in the structure that is given.", "Both edges of the gap belong to the majority spin. The least direct gap within one spin lies at L. r²SCAN puts the filled 5f levels of americium too high and the empty ones too low, so the real gap may be much wider than r²SCAN's, as it was by 1.5 to 2 eV in our tests of three dioxides.", "The f electrons can settle in several states here, and a plain start needn't reach the lowest. So after a first relaxation and search of the magnetic orders, the DFT code searched for it, on coarse settings and with no symmetry imposed. The r²SCAN+rVV10 structure and order were then found again, starting from that search's orbitals, which have less symmetry than the structure that is given, as the final ones may. A lower state may still exist, as in a larger cell. Each search of the orbitals was also tried with a negligible U, of 10⁻⁶ eV, which can change where it ends. The crystal isn't compared with competing phases, since their orbitals weren't searched in that way. The ground state wasn't run with spin–orbit coupling."]}, "run_times": {"relaxation_and_ground_state": ["r²SCAN+rVV10 single point, 20 runs (spin-polarised): from 26 s (10 atoms, 128 k-points, light settings) to 6.5 min (10 atoms, 192 k-points) on 4 vCPUs (Intel Xeon), summing to 33 min.", "r²SCAN+rVV10 single point, 9 runs (spin-polarised): from 17 s (20 atoms, 64 k-points, light settings) to 99 s (20 atoms, 75 k-points) on 16 vCPUs (Intel Xeon), summing to 5.8 min.", "r²SCAN+rVV10 relaxation, 6 runs (spin-polarised): from 31 s (10 atoms, 5×5×5 k-mesh, 4 steps) to 4.1 min (20 atoms, 32 k-points, 9 steps) on 16 vCPUs, summing to 10 min.", "r²SCAN+rVV10 relaxation, 3 runs (10 atoms, spin-polarised): from 5.5 min (4×4×4 k-mesh, 4 steps) to 9.0 min (5×5×5 k-mesh, 2 steps) on 4 vCPUs (Intel Xeon), summing to 23 min.", "r²SCAN+rVV10 search for the lowest filling of the orbitals, 6 runs (spin-polarised, light settings): from 22 s (10 atoms, 2×2×2 k-mesh) to 2.5 min (20 atoms, 4 k-points) on 4 vCPUs (Intel Xeon), summing to 6.6 min.", "r²SCAN+rVV10 single point with band energies, 3 runs (10 atoms, 144 k-points, spin-polarised): from 5.9 min (bands at 145 k-points) to 9.8 min (bands at 43 k-points) on 4 vCPUs (Intel Xeon), summing to 22 min.", "Together these used 10 vCPU-hours."]}}